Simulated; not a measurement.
{"formula": "Cs2ZnGe2O6", "space_group": "C222_1", "property": "refractive index and optical absorption", "method": {"name": "r²SCAN by independent particles, moved to HSE06's gap, without excitons, local fields, phonons or spin–orbit coupling", "program": "dft", "known_error": "In our tests on 54 crystals with direct gaps over 1.2 eV, it missed the refractive index measured below the gap by 3% on average, while Abbe numbers were about a quarter too high, and absorption near the edge was often only half the measured."}, "notes": ["The remaining notes are on the crystal's structure and ground state.", "The gap in r²SCAN is typically 20 to 30% too narrow, by our tests."], "values": {"refractive_index_at_long_wavelengths": 1.71, "electronic_permittivity": 2.94, "refractive_index_at_589_nm": 1.74, "refractive_index_at_589_nm_by_polarisation": {"along a": 1.73, "along b": 1.75, "along c": 1.73}, "birefringence_at_long_wavelengths": 0.025, "birefringence_at_589_nm": 0.026, "abbe_number": 47, "onset_of_direct_absorption_at_1_per_μm_eV": 5.0, "onset_above_band_gap_eV": 0.1, "onset_of_direct_absorption_at_10_per_μm_eV": 6.0, "direct_absorption_at_589_nm_per_μm": 0, "efficiency_of_an_ideal_solar_cell_0.5_μm_thick_by_direct_absorption_percent": 0.0}, "structure": {"cell": {"a": 6.939, "b": 9.976, "c": 11.096}, "sites": [["Cs", "8c", 0.1163, 0.1722, 0.0787], ["Zn", "4b", 0, 0.8144, 0.25], ["Ge", "8c", 0.1518, 0.4781, 0.8591], ["O", "4a", 0.5261, 0, 0], ["O", "4b", 0, 0.4448, 0.25], ["O", "8c", 0.137, 0.071, 0.6353], ["O", "8c", 0.1804, 0.3082, 0.8327]], "relaxed_in": "r²SCAN", "starting_structure": "a guess, made by putting other elements into another crystal's structure, and relaxing or resizing it with learned potentials"}, "ground_state": {"method": "r²SCAN", "program": "dft", "energy_above_hull_meV_per_atom": 0, "magnetic_order": "none"}, "notes_on_the_results": {"notes": ["Every transition is moved up by 1.16 eV, which makes the least direct gap 4.91 eV, as in HSE06. That is also its band gap.", "The transition across r²SCAN's least direct gap, at Γ, is allowed: its Kane energy 2|p|²/m is 1.10 eV, as a mean over polarisations (0.00 along a, 0.00 along b and 3.3 along c).", "Some polarisation reaches 1 per μm at 4.92 eV, and at 5.13 eV all of them do, a spread of 0.20 eV. By axis, it is first reached at 5.13 eV along a, 5.04 eV along b and 4.92 eV along c.", "Up to 12 eV, the mean ε₂, smoothed by 0.1 eV, has peaks of 1.5 at 6.9 eV and 1.9 at 8.1 eV.", "The onsets share the error of HSE06's gap. In our tests on crystals other than halides to which it gave 4 to 6 eV, HSE06 missed 14 measured band gaps by 0.4 eV on average, nearly always too narrow, and 28 edges of absorption by as much, either way."]}, "run_times": {"this_property": ["HSE06 single point with band energies (22 atoms, 18 k-points, bands at 4 k-points): 30 s on 16 vCPUs (Intel Xeon).", "r²SCAN single point with independent-particle optics (22 atoms, 48 k-points, 24-point k-mesh for the optics, 171 bands, k·p interpolation between the k-points): 65 s on 4 vCPUs (Intel Xeon).", "r²SCAN single point with independent-particle optics (22 atoms, 48 k-points, 1 k-point for the optics, 42 empty bands): 64 s on 4 vCPUs (Intel Xeon).", "Together these used 17 vCPU-minutes."]}}